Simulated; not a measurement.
{"formula": "Cs2HgCl4", "space_group": "Pnma", "property": "relaxed structure and ground state", "method": {"name": "vdW-DF2", "program": "VASP 6.6.1", "in_general": "The crystal is relaxed with density functional theory in VASP, a plane-wave PAW code, using vdW-DF2, a nonlocal van der Waals functional, with spin. DFT starts from a learned potential's guess (PET-MAD or PET-OMat) where that lies near the starting structure, and from the starting structure too where the guess goes far. A few collinear magnetic orders are tried wherever a moment survives, and the relaxation keeps the starting symmetry unless such an order lowers it. All this is at 0 K, for perfectly ordered crystals, without zero-point energy, spin–orbit coupling or a Hubbard U. VASP gives the energies, forces and stresses, and our own optimiser moves the atoms and the cell, with the stress corrected for the finite cutoff."}, "structure": {"cell": {"a": 10.17, "b": 7.688, "c": 13.64}, "sites": [["Cs", "4c", 0.0206, 0.25, 0.1731], ["Cs", "4c", 0.3831, 0.25, 0.918], ["Hg", "4c", 0.2875, 0.25, 0.579], ["Cl", "4c", 0.0382, 0.25, 0.9053], ["Cl", "4c", 0.1819, 0.25, 0.4023], ["Cl", "8d", 0.1695, 0.5184, 0.6533]], "relaxed_in": "vdW-DF2", "starting_structure": "a calculated one from the Materials Project", "before_relaxation": {"space_group": "Pnma", "cell": {"a": 9.948, "b": 7.573, "c": 13.672}, "sites": [["Cs", "4c", 0.0157, 0.25, 0.1773], ["Cs", "4c", 0.3851, 0.25, 0.9252], ["Hg", "4c", 0.2881, 0.25, 0.5756], ["Cl", "4c", 0.0354, 0.25, 0.9144], ["Cl", "4c", 0.1788, 0.25, 0.4069], ["Cl", "8d", 0.1754, 0.5139, 0.6519]]}}, "values": {"volume_Å3_per_atom": 38.09, "density_g_per_cm3": 3.79, "formation_energy_eV_per_atom": -1.613, "band_gap_eV": 2.42, "least_direct_gap_eV": 2.42, "magnetic_order": "none"}, "notes_on_the_results": {"notes": ["Relaxed Cs₂HgCl₄: space group Pnma, 28 atoms in the primitive cell, 38.09 Å³ per atom, 3.79 g/cm³", "Neighbours: Cs1 has 9 Cl at 3.53 to 4.03 Å. Cs2 has 8 Cl at 3.51 to 3.91 Å [3 more Cl at 4.68 to 4.69 Å]. Hg has 4 Cl (1 at 2.56, 2 at 2.59 and 1 at 2.64 Å) [HgCl₄ tetrahedron, angles 100 to 119°]. Cl1 has 1 Hg at 2.56 Å and 4 Cs (1 at 3.51, 1 at 3.66 and 2 at 4.03 Å). Cl2 has 1 Hg at 2.64 Å and 5 Cs at 3.53 to 3.91 Å. Cl3 has 1 Hg at 2.59 Å and 4 Cs at 3.54 to 3.71 Å.", "Formation energy: −1.613 eV per atom, from bcc Cs (space group Im-3m), fcc Hg (space group Fm-3m, not its usual form) and Cl₂ molecules.", "Magnetism: no moments survive from a start with parallel spins.", "Band gap (vdW-DF2): 2.42 eV, direct, at Γ."]}, "run_times": {"this_calculation": ["The learned potential PET-MAD, first guess at the structure, which DFT may not use (28 atoms): 12 s on 4 vCPUs (AMD EPYC).", "VASP, vdW-DF2 single point (28 atoms, 8 k-points, spin-polarised, light settings): 3.8 min on 32 vCPUs (Intel Xeon).", "The learned potential PET-OMat, finite-difference Hessian to precondition DFT's relaxation, 2 runs (28 atoms): 12 to 13 s each on 4 vCPUs (AMD EPYC).", "VASP, vdW-DF2 relaxation, 2 runs (28 atoms): 15 min (8 k-points, 6 steps) and 16 min (24 k-points, 3 steps) on 32 vCPUs (Intel Xeon).", "VASP, vdW-DF2 single point with band energies (28 atoms, 12 k-points, bands at 32 k-points): 11 min on 32 vCPUs (Intel Xeon).", "Together these used 25 vCPU-hours."]}}